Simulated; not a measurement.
{"formula": "LiAuF6", "space_group": "R-3", "property": "refractive index and optical absorption", "method": {"name": "r²SCAN by independent particles, moved to HSE06's gap, without excitons, local fields, phonons or spin–orbit coupling", "program": "dft", "known_error": "In our tests on 54 crystals with direct gaps over 1.2 eV, it missed the refractive index measured below the gap by 3% on average, while Abbe numbers were about a quarter too high, and absorption near the edge was often only half the measured."}, "notes": ["If p, d or f levels of Au form a band edge, spin–orbit coupling mixes them, which can brighten a weak or forbidden transition, though not one that parity forbids.", "If this gap lies between the filled and the empty d levels of Au, excitations within that shell can absorb light far below it.", "The onsets share the error of HSE06's gap. In our one test on a compound with trivalent Cu, Ag or Au, the mixed-valent AgO, HSE06's gap was a few tenths of an eV narrower than the measured one, though it often overstates other metals' gaps between d levels.", "Coordinates of k are in the reciprocal axes of the conventional cell.", "The remaining notes are on the crystal's structure and ground state.", "In our tests on compounds of Rh, Ir, Pd, Pt or Au with oxygen or a halogen, the gap in r²SCAN was typically 30 to 50% narrower than HSE06's, which may itself be too wide."], "structure": {"cell": {"a": 4.961, "c": 13.644}, "sites": [["Li", "3a", 0, 0, 0], ["Au", "3b", 0, 0, 0.5], ["F", "18f", 0.0125, 0.3615, 0.248]], "relaxed_in": "r²SCAN", "starting_structure": "a calculated one from the Materials Project"}, "values": {"refractive_index_at_long_wavelengths": 1.78, "electronic_permittivity": 3.17, "refractive_index_at_589_nm": 1.83, "refractive_index_at_589_nm_by_polarisation": {"across c": 1.82, "along c": 1.84}, "birefringence_at_long_wavelengths": 0.015, "birefringence_at_589_nm": 0.017, "abbe_number": 24, "onset_of_direct_absorption_at_1_per_μm_eV": 4.37, "onset_above_band_gap_eV": 0.09, "onset_of_direct_absorption_at_10_per_μm_eV": 4.57, "direct_absorption_at_589_nm_per_μm": 0, "efficiency_of_an_ideal_solar_cell_0.5_μm_thick_by_direct_absorption_percent": 0.0}, "ground_state": {"method": "r²SCAN", "program": "dft", "energy_above_hull_meV_per_atom": 0, "magnetic_order": "none"}, "notes_on_the_results": {"notes": ["Every transition is moved up by 1.64 eV, which makes the least direct gap 4.30 eV, as in HSE06. That is also its band gap, to within 0.02 eV.", "The transition across r²SCAN's least direct gap, at the zone-boundary point k = (0, 0.5, 1), is forbidden or nearly so: its Kane energy 2|p|²/m is under 0.01 eV. The first transition at that point whose mean Kane energy is 1 eV or more lies 3.03 eV higher.", "The polarisations' onsets lie close together: their spread, from where one reaches 1 per μm to where all do, is 0.02 eV.", "Up to 11 eV, the mean ε₂, smoothed, has peaks of 1.5 at 4.7 eV, 4.3 at 6.0 eV and 16 at 7.7 eV.", "In hindsight, the test on AgO probably shows no error of HSE06's."]}, "run_times": {"this_property": ["HSE06 single point with band energies (8 atoms, 98 k-points, bands at 5 k-points): 13 s on 16 vCPUs (AMD EPYC).", "r²SCAN single point with independent-particle optics, 2 runs (8 atoms, 196 k-points): 4 s (1 k-point for the optics, 13 empty bands) and 2.1 min (23 empty bands) on 4 vCPUs (AMD EPYC).", "Together these used 12 vCPU-minutes."]}}